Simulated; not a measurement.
{"formula": "Ba8AuZn2", "space_group": "C2/m", "property": "magnetic moments under pressure", "method": {"name": "r²SCAN, from cells of slightly less and more volume with the shape and atoms relaxed, at 0 K", "program": "dft", "known_error": "In our tests of r²SCAN on three strongly magnetic metals, the net moment's fall with pressure was within 12% of the measured one in two of them, but three times too small in YFe₂, and in 29 crystals whose d ln m/d ln V was 1 or more, another meta-GGA found no magnetic order in half, and typically differed by a factor of two in the rest."}, "notes": ["The values leave out spin–orbit coupling.", "The remaining notes are on the crystal's structure and ground state.", "r²SCAN can give a metal moments that are too large, or that the real one lacks, and can choose the wrong order."], "caution": "Some of these results are doubtful; see the notes after them.", "values": {"log_moment_slope_with_log_volume": 0.28, "hydrostatic_bulk_modulus_GPa": null}, "structure": {"cell": {"a": 21.966, "b": 4.57, "c": 11.258, "beta": 93.25}, "sites": [["Ba", "4i", 0.0969, 0, 0.5434], ["Ba", "4i", 0.1511, 0, 0.9719], ["Ba", "4i", 0.2734, 0, 0.6849], ["Ba", "4i", 0.4908, 0, 0.7976], ["Au", "2a", 0, 0, 0], ["Zn", "4i", 0.3392, 0, 0.2592]], "relaxed_in": "r²SCAN", "starting_structure": "a calculated one from the Alexandria database"}, "ground_state": {"method": "r²SCAN", "program": "dft", "energy_above_hull_meV_per_atom": 38, "magnetic_order": "ferromagnetic", "kind_of_order_is_decided_in_this_method": false}, "notes_on_the_results": {"notes": ["With 2% less and more volume (steps of 0.02 in ln V), and the shape and atoms relaxed, in the same magnetic order, the pressure changes by +0.22 and −0.21 GPa, which is a bulk modulus of 10.9 GPa. Each 1% of volume changes a by 0.40%, b by 0.26% and c by 0.33%, and the angles too. Since layers, chains and molecules are too easily squeezed without dispersion forces, that modulus can't be trusted, and nor can a slope per GPa, so neither counts as a result.", "The integral of the spin density's size, which is 0.35 μB per atom, changes by −0.55% when squeezed and by +0.56% when stretched, so d ln m/d ln V is 0.28. The net moment changes by +0.027 and −0.032 μB per formula unit.", "In this method a strain lowers the structure's energy, so it is mechanically unstable, and these results are for it with its symmetry kept."]}, "run_times": {"this_property": ["r²SCAN relaxation in a fixed cell, 7 runs (11 atoms, 150 k-points, spin-polarised): from 97 s to 4.5 min (both of those: 4 steps) on 16 vCPUs, summing to 18 min."]}}